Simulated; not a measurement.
{"material": "Pd(111) on BaWO₄(001) (scheelite structure)", "family": "metal films on oxides and halides", "design": {"metal": "Pd(111)", "substrate": "BaWO4(001)"}, "interface": "Pd(111) on BaWO₄(001) (scheelite structure)", "metal_structure": "fcc", "model": "A clean film on a clean face, at 0 K. It is strained to a common cell with at least six of its atoms to a layer, and never to a smaller one or a multiple of that, even where the two lattices match, so it usually meets the face at many different sites. The work of adhesion is the work to part them, or twice the metal's surface energy if that is less. The contact angle follows from it by the Young–Dupré equation.", "method": "r²SCAN+rVV10 with PAW at 450 eV, in the DFT code. The learned potential PET-MAD searched for the face's reconstruction and the film's placing, and DFT relaxed the lowest that it found, with the ceramic's lower half held and the film's outer layers rigid. There is no dipole correction. Each material's crystal and surface energy, and an insulator's band edges, were calculated once beforehand, and aren't among this design's timed runs.", "check_against_measurements": {"summary": "The work of adhesion was compared with published wetting, mostly read at second hand (Harding 1970, Ogino 1973, Li 1992, Gladkikh 2015, and others). Nearly all is of liquid drops, whose works were divided by 0.78, the median ratio of the liquids' measured tensions to the calculated surface energies. On 46 pairs, changes were 0.73 J/m² off, against 0.84 for predicting none, but changes of substrate alone were no better than predicting none, and Fe, Co and Ni on silica came out about 1 J/m² too low. So the least change is supported only for a change of metal. A single contact angle, fitted to all pairs, does better, at 0.60. Pairs that reacted in the laboratory were left out, though some are allowed here, such as Ti on MgO. The angle was not scored, and the height and the barrier are unchecked. Three pairs that were found later, on Y₂O₃ and BaTiO₃, were missed by 0.4 to 0.6 J/m², and leave those figures nearly as they are. Only 16 of the listed crystals were compared, so the rest are unchecked, as are films of Sb, Bi and compounds.", "properties": {"work of adhesion": {"bar": "missed, with an error in a change of 0.73 J/m² where at most 0.45 was allowed, and 73% of signs right where 80% were needed", "least_change_taken_as_resolved": "0.8 J/m²"}}, "failed": {"a work of adhesion's change between two substrates": "an error in a change of 0.68 J/m², against a bar of 0.45 and 0.60 for predicting no change"}}, "warnings": ["There is no Hubbard U, and no spin unless the metal is a magnet, so electrons that pass to the oxide's cations are poorly described."], "work_of_adhesion_J_per_m2": 0.7, "work_to_part_J_per_m2": 0.7, "work_to_part_before_sides_relax_J_per_m2": 0.75, "work_to_part_by_PET_MAD_J_per_m2": 0.41, "given_back_as_sides_relax_J_per_m2": {"film": 0.01, "ceramic": 0.04}, "contact_angle_degrees": 129, "metal_surface_energy_J_per_m2": 1.89, "ceramic_surface_energy_mean_of_both_faces_J_per_m2": 0.58, "first_layer_above_highest_ceramic_atom_angstrom": 2.27, "first_layer_to_nearest_ceramic_atom": {"Pd–O": {"least_angstrom": 2.29, "mean_angstrom": 2.87, "film_atoms": 15, "film_atoms_near_the_least": 6, "near_means_within_angstrom": 0.35}, "Pd–Ba": {"least_angstrom": 3.22, "mean_angstrom": 3.85, "film_atoms": 15, "film_atoms_near_the_least": 4, "near_means_within_angstrom": 0.35}, "Pd–W": {"least_angstrom": 3.47, "mean_angstrom": 4.03, "film_atoms": 15, "film_atoms_near_the_least": 6, "near_means_within_angstrom": 0.35}}, "in_the_top_angstrom_of_a_cell_of_the_bare_face": "2 O and 1 Ba", "area_angstrom2": 94.6, "film_principal_strains": [-0.0004, -0.0382], "angle_as_laid_between_film_shortest_in_plane_bond_and_face_shortest_repeat_degrees": 15.9, "k_mesh": [4, 2, 1], "electron_barrier_with_HSE06_edges_eV": 2.72, "ceramic_HSE06_gap_on_its_mesh_eV": 6.33, "barrier_range_over_the_middle_atoms_eV": 0.21, "barrier_definition": "The bulk's HSE06 conduction edge, lined up on the electrostatic potential at the slab's middle atoms, less the slab's r²SCAN+rVV10 Fermi level. The range is the span of those atoms' line-ups. That span is between single sites of a thin, relaxed slab, and isn't the mean's error. In 173 test designs the innermost atoms alone moved the mean by at most about 0.25 eV.", "bulk_HSE06_and_r2SCAN_edges_seconds_on_16_CPUs": 168, "crystals": ["BaWO₄ is indexed in I41/a, with a = 5.615 Å, c = 12.570 Å, as DFT relaxed it. It started from the Materials Project's entry mp-19048, which PET-MAD relaxed first."], "structure_relaxed_by_PET_MAD": {"cell_angstrom": [[5.615, 5.615, 0.0], [-11.23, 5.615, 0.0], [0.0, 0.0, 31.44]], "elements": ["O", "O", "O", "O", "O", "O", "Ba", "Ba", "Ba", "W", "W", "W", "O", "O", "O", "O", "O", "O", "O", "O", "O", "O", "O", "O", "Ba", "Ba", "Ba", "W", "W", "W", "O", "O", "O", "O", "O", "O", "O", "O", "O", "O", "O", "O", "Ba", "Ba", "Ba", "W", "W", "W", "O", "O", "O", "O", "O", "O", "O", "O", "O", "O", "O", "O", "Ba", "Ba", "Ba", "W", "W", "W", "O", "O", "O", "O", "O", "O", "Pd", "Pd", "Pd", "Pd", "Pd", "Pd", "Pd", "Pd", "Pd", "Pd", "Pd", "Pd", "Pd", "Pd", "Pd", "Pd", "Pd", "Pd", "Pd", "Pd", "Pd", "Pd", "Pd", "Pd", "Pd", "Pd", "Pd", "Pd", "Pd", "Pd", "Pd", "Pd", "Pd", "Pd", "Pd", "Pd", "Pd", "Pd", "Pd", "Pd", "Pd", "Pd", "Pd", "Pd", "Pd", "Pd", "Pd", "Pd", "Pd", "Pd", "Pd", "Pd", "Pd", "Pd", "Pd", "Pd", "Pd", "Pd", "Pd", "Pd"], "positions_angstrom": [[-0.798, 7.224, 5.5], [-6.413, 7.224, 5.5], [-0.798, 1.609, 5.5], [-4.819, 9.631, 5.501], [0.796, 4.017, 5.501], [-4.819, 4.017, 5.501], [-2.804, 5.615, 6.404], [-8.418, 5.615, 6.404], [2.811, 5.615, 6.404], [-5.612, 8.425, 6.517], [0.002, 2.81, 6.517], [-5.612, 2.81, 6.517], [-6.909, 3.636, 7.463], [-6.909, 9.251, 7.463], [-1.294, 3.636, 7.463], [-4.311, 7.596, 7.453], [1.304, 1.982, 7.453], [1.304, 7.596, 7.453], [-1.289, 6.356, 8.534], [-6.904, 6.356, 8.534], [-1.289, 0.741, 8.534], [-4.32, 10.49, 8.536], [1.295, 4.875, 8.536], [-4.32, 4.875, 8.536], [-2.807, 8.421, 9.549], [-8.422, 8.421, 9.549], [-2.807, 2.806, 9.549], [-5.613, 5.614, 9.524], [-11.228, 5.614, 9.524], [0.001, 5.614, 9.524], [-4.896, 6.906, 10.527], [0.719, 1.291, 10.527], [0.719, 6.906, 10.527], [-6.333, 4.324, 10.527], [-6.333, 9.938, 10.527], [-0.719, 4.324, 10.527], [-3.498, 9.959, 11.735], [2.097, 4.342, 11.862], [-3.558, 4.311, 11.728], [-2.127, 6.882, 11.744], [-7.678, 6.916, 11.731], [-2.095, 1.271, 11.866], [-5.587, 8.452, 12.673], [-0.002, 2.807, 12.713], [-0.039, 8.385, 12.672], [-2.844, 5.59, 12.735], [-8.397, 5.632, 12.73], [2.807, 5.614, 12.885], [-4.112, 6.344, 13.739], [-9.703, 6.354, 13.719], [1.519, 6.376, 13.874], [-7.134, 4.874, 13.738], [4.09, 4.846, 13.879], [-1.54, 4.864, 13.724], [-4.164, 9.105, 14.921], [1.546, 3.613, 14.942], [-4.162, 3.569, 14.757], [-1.474, 7.719, 14.913], [-7.083, 7.654, 14.76], [-1.557, 1.99, 14.938], [-5.631, 5.601, 15.878], [-11.036, 5.73, 15.958], [-0.202, 5.488, 15.956], [-2.821, 8.402, 15.865], [2.979, 2.928, 15.778], [-2.99, 2.68, 15.772], [-7.794, 4.13, 16.854], [3.853, 4.114, 16.788], [-2.351, 3.928, 16.87], [-3.458, 7.041, 16.833], [-8.889, 7.291, 16.874], [1.751, 7.112, 16.783], [-7.498, 12.178, 19.101], [-5.638, 14.051, 19.079], [-8.214, 14.847, 19.071], [-10.855, 15.571, 19.106], [-13.49, 16.261, 19.05], [-4.921, 11.412, 19.163], [-3.778, 15.921, 19.103], [-6.347, 16.695, 19.147], [-8.991, 17.477, 19.039], [-11.636, 18.166, 19.082], [-3.057, 13.262, 19.076], [-10.084, 12.941, 19.038], [-12.701, 13.683, 19.124], [-9.783, 20.054, 19.12], [-1.18, 15.16, 19.031], [-6.458, 11.098, 21.418], [-4.58, 12.973, 21.422], [-7.194, 13.734, 21.396], [-9.788, 14.478, 21.384], [-12.412, 15.233, 21.42], [-15.044, 15.964, 21.423], [-2.703, 14.827, 21.391], [-5.314, 15.592, 21.425], [-7.945, 16.371, 21.392], [-10.548, 17.112, 21.4], [-13.182, 17.829, 21.372], [-9.06, 11.851, 21.411], [-6.043, 18.231, 21.406], [-8.677, 18.977, 21.423], [-11.324, 19.724, 21.385], [-5.353, 10.022, 23.693], [-3.481, 11.894, 23.693], [-6.101, 12.642, 23.693], [-8.722, 13.391, 23.693], [-11.342, 14.14, 23.693], [-13.962, 14.888, 23.693], [-1.609, 13.765, 23.693], [-4.23, 14.514, 23.693], [-6.85, 15.263, 23.693], [-9.47, 16.011, 23.693], [-12.09, 16.76, 23.693], [-2.358, 16.386, 23.693], [-4.978, 17.134, 23.693], [-7.598, 17.883, 23.693], [-10.219, 18.632, 23.693], [-7.598, 12.268, 25.94], [-5.727, 14.14, 25.94], [-8.347, 14.888, 25.94], [-10.967, 15.637, 25.94], [-13.588, 16.386, 25.94], [-4.978, 11.519, 25.94], [-3.855, 16.011, 25.94], [-6.476, 16.76, 25.94], [-9.096, 17.508, 25.94], [-11.716, 18.257, 25.94], [-3.107, 13.391, 25.94], [-10.219, 13.017, 25.94], [-12.839, 13.765, 25.94], [-9.844, 20.129, 25.94], [-1.235, 15.263, 25.94]]}, "structure_relaxed_by_DFT": {"cell_angstrom": [[5.615, 5.615, 0.0], [-11.23, 5.615, 0.0], [0.0, 0.0, 31.44]], "elements": ["O", "O", "O", "O", "O", "O", "Ba", "Ba", "Ba", "W", "W", "W", "O", "O", "O", "O", "O", "O", "O", "O", "O", "O", "O", "O", "Ba", "Ba", "Ba", "W", "W", "W", "O", "O", "O", "O", "O", "O", "O", "O", "O", "O", "O", "O", "Ba", "Ba", "Ba", "W", "W", "W", "O", "O", "O", "O", "O", "O", "O", "O", "O", "O", "O", "O", "Ba", "Ba", "Ba", "W", "W", "W", "O", "O", "O", "O", "O", "O", "Pd", "Pd", "Pd", "Pd", "Pd", "Pd", "Pd", "Pd", "Pd", "Pd", "Pd", "Pd", "Pd", "Pd", "Pd", "Pd", "Pd", "Pd", "Pd", "Pd", "Pd", "Pd", "Pd", "Pd", "Pd", "Pd", "Pd", "Pd", "Pd", "Pd", "Pd", "Pd", "Pd", "Pd", "Pd", "Pd", "Pd", "Pd", "Pd", "Pd", "Pd", "Pd", "Pd", "Pd", "Pd", "Pd", "Pd", "Pd", "Pd", "Pd", "Pd", "Pd", "Pd", "Pd", "Pd", "Pd", "Pd", "Pd", "Pd", "Pd"], "positions_angstrom": [[-0.798, 7.224, 5.5], [-6.413, 7.224, 5.5], [-0.798, 1.609, 5.5], [-4.819, 9.631, 5.501], [0.796, 4.017, 5.501], [-4.819, 4.017, 5.501], [-2.804, 5.615, 6.404], [-8.418, 5.615, 6.404], [2.811, 5.615, 6.404], [-5.612, 8.425, 6.517], [0.002, 2.81, 6.517], [-5.612, 2.81, 6.517], [-6.909, 3.636, 7.463], [-6.909, 9.251, 7.463], [-1.294, 3.636, 7.463], [-4.311, 7.596, 7.453], [1.304, 1.982, 7.453], [1.304, 7.596, 7.453], [-1.289, 6.356, 8.534], [-6.904, 6.356, 8.534], [-1.289, 0.741, 8.534], [-4.32, 10.49, 8.536], [1.295, 4.875, 8.536], [-4.32, 4.875, 8.536], [-2.807, 8.421, 9.549], [-8.422, 8.421, 9.549], [-2.807, 2.806, 9.549], [-5.613, 5.614, 9.524], [-11.228, 5.614, 9.524], [0.001, 5.614, 9.524], [-4.896, 6.906, 10.527], [0.719, 1.291, 10.527], [0.719, 6.906, 10.527], [-6.333, 4.324, 10.527], [-6.333, 9.938, 10.527], [-0.719, 4.324, 10.527], [-3.499, 9.963, 11.715], [2.087, 4.346, 11.802], [-3.555, 4.32, 11.703], [-2.122, 6.872, 11.714], [-7.681, 6.904, 11.705], [-2.087, 1.261, 11.807], [-5.586, 8.444, 12.664], [-0.003, 2.805, 12.707], [-0.038, 8.393, 12.661], [-2.839, 5.592, 12.723], [-8.399, 5.631, 12.723], [2.805, 5.61, 12.832], [-4.108, 6.348, 13.724], [-9.703, 6.36, 13.709], [1.518, 6.376, 13.816], [-7.129, 4.876, 13.724], [4.085, 4.842, 13.825], [-1.536, 4.86, 13.708], [-4.147, 9.146, 14.831], [1.546, 3.623, 14.857], [-4.153, 3.589, 14.688], [-1.482, 7.689, 14.826], [-7.083, 7.634, 14.704], [-1.551, 1.992, 14.868], [-5.62, 5.607, 15.903], [-11.066, 5.725, 15.944], [-0.172, 5.502, 15.941], [-2.815, 8.414, 15.774], [2.964, 2.912, 15.704], [-2.974, 2.709, 15.703], [-7.757, 4.128, 16.757], [3.823, 4.109, 16.708], [-2.328, 3.965, 16.782], [-3.486, 7.082, 16.754], [-8.93, 7.283, 16.788], [1.771, 7.132, 16.701], [-7.501, 12.179, 19.07], [-5.634, 14.051, 19.058], [-8.221, 14.835, 19.034], [-10.865, 15.56, 19.082], [-13.5, 16.263, 19.019], [-4.908, 11.412, 19.12], [-3.779, 15.928, 19.073], [-6.367, 16.693, 19.108], [-9.001, 17.456, 19.019], [-11.64, 18.164, 19.066], [-3.051, 13.268, 19.037], [-10.099, 12.939, 19.005], [-12.718, 13.681, 19.09], [-9.783, 20.039, 19.082], [-1.174, 15.162, 18.998], [-6.452, 11.098, 21.37], [-4.573, 12.974, 21.38], [-7.191, 13.734, 21.355], [-9.79, 14.472, 21.339], [-12.421, 15.235, 21.376], [-15.039, 15.961, 21.372], [-2.696, 14.83, 21.341], [-5.31, 15.592, 21.374], [-7.942, 16.363, 21.358], [-10.548, 17.106, 21.36], [-13.184, 17.834, 21.338], [-9.061, 11.854, 21.363], [-6.044, 18.229, 21.364], [-8.677, 18.97, 21.372], [-11.32, 19.727, 21.348], [-5.345, 10.023, 23.647], [-3.473, 11.895, 23.647], [-6.093, 12.643, 23.647], [-8.714, 13.392, 23.647], [-11.334, 14.141, 23.647], [-13.954, 14.889, 23.647], [-1.602, 13.766, 23.647], [-4.222, 14.515, 23.647], [-6.842, 15.264, 23.647], [-9.462, 16.012, 23.647], [-12.082, 16.761, 23.647], [-2.35, 16.387, 23.647], [-4.97, 17.135, 23.647], [-7.591, 17.884, 23.647], [-10.211, 18.632, 23.647], [-7.591, 12.269, 25.894], [-5.719, 14.141, 25.894], [-8.339, 14.889, 25.894], [-10.96, 15.638, 25.894], [-13.58, 16.387, 25.894], [-4.97, 11.52, 25.894], [-3.848, 16.012, 25.894], [-6.468, 16.761, 25.894], [-9.088, 17.51, 25.894], [-11.708, 18.258, 25.894], [-3.099, 13.392, 25.894], [-10.211, 13.018, 25.894], [-12.831, 13.766, 25.894], [-9.836, 20.13, 25.894], [-1.227, 15.264, 25.894]]}, "run_times": ["search of a film's placings with PET-MAD (132 atoms): 168 s on 16 vCPUs (AMD EPYC).", "r²SCAN+rVV10 relaxation of a slab, 5 runs (60 to 132 atoms): 38 to 1,322 s each on 16 vCPUs (AMD EPYC, Intel Xeon).", "r²SCAN+rVV10 levels of a slab (132 atoms): 299 s on 16 vCPUs (Intel Xeon)."]}